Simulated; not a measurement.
{"formula": "MgAl2Si6O16", "space_group": "P1", "property": "relaxed structure and formation energy", "method": {"name": "r²SCAN", "program": "dft", "known_error": "On oxides and halides in our tests, it missed measured formation enthalpies by 0.07 eV per atom and volumes by 1% on average. Its competing phases and elements may have used any of our builds. Put on one zero, their energies agreed within 0.13 meV per atom in nine of ten, but about one magnetic run in fifty ended in another state."}, "notes": ["A learned potential took the relaxation's first steps, and DFT finished it. No distortion of lower symmetry was looked for, except any that an order of spins or orbitals brings, so the crystal may be unstable against one.", "The hull is built from a list of measured and predicted phases of these elements, in the same method. Most of those were relaxed by a learned potential and then loosely by DFT, which in a few left the potential's cell as it was.", "A label such as Al1 counts that element's sites, in the structure's order.", "The formation energy is relative to hcp Mg, fcc Al, diamond Si and O₂ molecules.", "The gap in r²SCAN is typically 20 to 30% too narrow, by our tests."], "values": {"formation_energy_eV_per_atom": -3.021, "energy_above_hull_meV_per_atom": 70, "cohesive_energy_eV_per_atom": 6.31, "band_gap_eV": 5.46, "gap_is_direct": false, "least_direct_gap_eV": 5.49, "density_g_per_cm3": 2.43, "volume_Å3_per_atom": 13.71, "magnetic_order": "none", "dimensions_of_bonding": 3, "is_polar": true, "nearest_neighbours_Å": {"Si–O": 1.57, "Al–O": 1.71, "Mg–O": 1.95}, "neighbours": {"Mg": "5 O (4 at 1.95 to 2.11 and 1 at 2.46 Å)", "Al1 and Al2": "4 O at 1.71 to 1.80 Å [AlO₄ tetrahedron, angles 104 to 115°]", "Si1, Si2, Si3, Si4, Si5 and Si6": "4 O at 1.57 to 1.68 Å [SiO₄ tetrahedron, angles 97 to 117°]", "O1, O7 and O13": "1 Si at 1.65 to 1.67 Å, 1 Al at 1.77 to 1.80 Å and 1 Mg at 1.95 to 2.11 Å", "O2": "2 Si at 1.61 and 1.68 Å (154° apart) and 1 Mg at 2.46 Å", "O3, O4 and O6": "2 Si at 1.60 to 1.62 Å (151 to 163° apart)", "O5, O8, O10, O12 and O15": "1 Si at 1.57 to 1.59 Å and 1 Al at 1.71 to 1.73 Å (Si–O–Al 128 to 161°)", "O9, O11 and O16": "2 Si at 1.60 to 1.65 Å (128 to 136° apart)", "O14": "2 Si at 1.68 Å (125° apart) and 1 Mg at 2.06 Å"}, "shortest_distances_of_other_pairs_Å": {"Mg–Si": 2.7, "Si–Si": 2.91, "Al–Si": 2.97, "Mg–Al": 3.25}, "lowest_mixture_of_other_formulas": [{"formula": "Mg2Al4Si5O18", "space_group": "Cccm", "share_of_atoms": 0.58, "formation_energy_eV_per_atom": -3.141, "structure_is_from": "the Materials Project"}, {"formula": "SiO2", "space_group": "P3_221", "share_of_atoms": 0.42, "formation_energy_eV_per_atom": -3.021, "structure_is_from": "the Materials Project"}], "energy_above_that_mixture_meV_per_atom": 70}, "structure": {"cell": {"a": 4.938, "b": 8.105, "c": 8.615, "alpha": 88.46, "beta": 90.37, "gamma": 84.15}, "sites": [["Mg", "1a", -0.0022, 0.0064, -0.0038], ["Al", "1a", 0.5659, 0.7552, 0.1169], ["Al", "1a", 0.7943, 0.9674, 0.6082], ["Si", "1a", 0.0774, 0.8713, 0.2996], ["Si", "1a", 0.1069, 0.2568, 0.2127], ["Si", "1a", 0.3033, 0.8359, 0.7837], ["Si", "1a", 0.4115, 0.4625, 0.7011], ["Si", "1a", 0.6091, 0.3792, 0.0267], ["Si", "1a", 0.8973, 0.3488, 0.5284], ["O", "1a", -0.0097, 0.9289, 0.7834], ["O", "1a", 0.1684, 0.0619, 0.2572], ["O", "1a", 0.1714, 0.3728, 0.6245], ["O", "1a", 0.2929, 0.6386, 0.7683], ["O", "1a", 0.3408, 0.7477, 0.2673], ["O", "1a", 0.3783, 0.3225, 0.1442], ["O", "1a", 0.386, 0.8776, 0.9641], ["O", "1a", 0.4768, 0.9158, 0.6549], ["O", "1a", 0.525, 0.3442, 0.8501], ["O", "1a", 0.6822, 0.5613, 0.052], ["O", "1a", 0.6556, 0.4873, 0.5808], ["O", "1a", 0.7961, 0.1724, 0.5565], ["O", "1a", 0.8507, 0.8641, 0.1561], ["O", "1a", 0.8886, 0.2467, 0.0629], ["O", "1a", 0.948, 0.8489, 0.4642], ["O", "1a", 0.9689, 0.3726, 0.3434]], "relaxed_in": "r²SCAN", "before_relaxation": {"source": "a calculated one from the Alexandria database", "space_group": "P1", "cell": {"a": 5.023, "b": 8.281, "c": 8.736, "alpha": 88.81, "beta": 89.95, "gamma": 84.29}, "sites": [["Mg", "1a", 0, 0, 0], ["Al", "1a", 0.5626, 0.7509, 0.1197], ["Al", "1a", 0.8098, 0.9727, 0.6141], ["Si", "1a", 0.0725, 0.8719, 0.2972], ["Si", "1a", 0.0952, 0.2538, 0.2063], ["Si", "1a", 0.3176, 0.8374, 0.7852], ["Si", "1a", 0.4266, 0.4676, 0.6968], ["Si", "1a", 0.5994, 0.3782, 0.0252], ["Si", "1a", 0.9154, 0.3486, 0.5301], ["O", "1a", 0.0062, 0.9275, 0.7855], ["O", "1a", 0.1575, 0.0593, 0.2427], ["O", "1a", 0.1929, 0.3817, 0.6138], ["O", "1a", 0.3106, 0.6439, 0.7595], ["O", "1a", 0.3374, 0.7513, 0.2699], ["O", "1a", 0.3628, 0.3186, 0.1354], ["O", "1a", 0.3907, 0.8709, 0.9671], ["O", "1a", 0.4939, 0.9238, 0.6632], ["O", "1a", 0.5235, 0.3517, 0.8471], ["O", "1a", 0.6723, 0.5562, 0.0603], ["O", "1a", 0.6779, 0.4875, 0.5813], ["O", "1a", 0.8215, 0.1754, 0.5707], ["O", "1a", 0.8489, 0.856, 0.1565], ["O", "1a", 0.8732, 0.2446, 0.0608], ["O", "1a", 0.9479, 0.8602, 0.4633], ["O", "1a", 0.9689, 0.3635, 0.3429]]}}, "notes_on_the_results": {"notes": ["Through its 5 O, Mg shares edges with 3 Si, and corners with 3 Al and 1 Si. Through its 4 O, Al1 shares corners with 2 Mg and 4 Si. Through its 4 O, Al2 shares corners with 1 Mg and 4 Si. Through its 4 O, each Si shares an edge with 0 to 1 Mg, and corners with 0 to 1 Mg, 0 to 3 Al and 1 to 4 Si (Si–O–Si 125 to 163°).", "No moments survive from a start with parallel spins.", "The band gap is indirect, from the zone-boundary point k = (0.5, 0, −0.5) to Γ. The least direct gap lies at Γ. Here k is in the reciprocal axes of the conventional cell."]}, "run_times": {"relaxation_and_ground_state": ["The learned potential PET-MAD, first guess at the structure, which DFT may not use (25 atoms): 38 s on 4 vCPUs (AMD EPYC).", "r²SCAN single point, 2 runs (25 atoms): 11 s (32 k-points, spin-polarised) and 21 s (128 k-points) on 16 vCPUs (AMD EPYC).", "r²SCAN relaxation (25 atoms, 32 k-points, 8 steps): 11 s on 16 vCPUs (AMD EPYC).", "r²SCAN single point with band energies, 2 runs (25 atoms, 32 k-points): 16 s (bands at 44 k-points) and 24 s (bands at 130 k-points) on 16 vCPUs (AMD EPYC).", "Together these used 25 vCPU-minutes."]}}